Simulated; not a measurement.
{"formula": "Ba4SbI3", "space_group": "P2/c", "property": "Mössbauer parameters", "of": {"nucleus": "121Sb"}, "method": {"name": "r²SCAN+rVV10", "program": "dft", "known_error": "In our tests its isomer shifts missed 16 measured ones by 0.5 mm/s on average, and its quadrupole couplings missed 83 measured ones of various elements, three of them Sb's, by 10% in the median."}, "notes": ["The parameters are for atoms at rest. Velocities are for the γ ray of 37.13 keV. The coupling is eQVzz, for the ground level's tabulated quadrupole moment Q of −543 mb (Stone, IAEA, INDC(NDS)-0833, 2021).", "The isomer shift is against InSb, from the density at the nucleus by a straight line that is fitted to the measured shifts of 16 sites. In our tests that line put InSb itself at +0.47 mm/s, and not at zero. How well it ranks similar crystals hasn't been tested.", "Spin–orbit coupling is left out, which can move the gradients at and beside Sb and I. In our tests it moved some heavy elements' by next to nothing, and Bi's in Bi₂Se₃ by over half."], "values": {"sites": {"Sb": {"isomer_shift_mm_per_s": 1.1, "quadrupole_coupling_mm_per_s": 0.88, "Vzz_1e21_V_per_m2": -2.01, "asymmetry": 0.49, "Vzz_axis": "along c"}}}, "structure": {"cell": {"a": 8.541, "b": 9.876, "c": 8.6, "beta": 109.47}, "sites": [["Ba", "4g", 0.2333, 0.1157, 0], ["Ba", "4g", 0.2407, 0.3698, 0.491], ["Sb", "2e", 0, 0.1299, 0.25], ["I", "2e", 0, 0.6263, 0.25], ["I", "2f", 0.5, 0.375, 0.25], ["I", "2f", 0.5, 0.8715, 0.25]], "relaxed_in": "r²SCAN+rVV10", "starting_structure": "a calculated one from the Alexandria database"}, "ground_state": {"method": "r²SCAN+rVV10", "program": "dft", "energy_above_hull_meV_per_atom": 3, "magnetic_order": "none"}, "notes_on_the_results": {"notes": ["By Löwdin's projections, Sb's valence shell holds 1.50 s and 3.97 p electrons, of which the p orbital along the axis of Vzz holds 1.32 electrons, and the two across it 1.32 each on average. These counts move charge from anions to cations, so they compare only between sites with like neighbours, and to about 0.03 electron. In our tests an imbalance of under 0.2 electron followed the gradient poorly. In a few test crystals an s electron was worth about −19 mm/s of shift, and a p electron +1."]}, "run_times": {"this_property": ["r²SCAN+rVV10 single point with electric field gradients, 2 runs (16 atoms): 31 s (300 k-points) and 33 s (128 k-points) on 16 vCPUs.", "r²SCAN+rVV10 single point (16 atoms, 128 k-points): 41 s on 16 vCPUs (Intel Xeon).", "Together these used 28 vCPU-minutes."]}}